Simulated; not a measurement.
{"formula": "ScVO2Cl2", "space_group": "Pmm2", "property": "electric field gradients and quadrupole couplings", "method": {"name": "r²SCAN+U+rVV10 (U = 1 eV on V)", "program": "dft", "known_error": "In our tests on 74 crystals, none a known magnet or with a U, 83 quadrupole couplings lay typically 10% from the measured ones, but small ones can be far off, and in four salts with nearly degenerate d orbitals Fe's Mössbauer splittings were mostly 1.6 to 3 times too large."}, "notes": ["The gradients are for atoms at rest. Vzz is the tensor's principal value of largest size. A coupling is the size of eQVzz/h, for the isotope's tabulated quadrupole moment Q (Stone, IAEA, INDC(NDS)-0833, 2021). A site's number counts its element's sites in the structure's order.", "The gradients are those of the magnetic state, whose order, uneven filling of the orbitals or slight distortion can give a site a gradient or an asymmetry that the structure's symmetry forbids. Where it makes a site's atoms differ, the largest is given. An NQR line leaves out the hyperfine field of that order, which would split it.", "The remaining notes are on the crystal's structure and ground state.", "In our tests on oxides, the gap in r²SCAN with a U missed measured ones by 0.5 eV on average, and was about as often too wide as too narrow.", "r²SCAN+U+rVV10 can choose the wrong magnetic order, or give one to a crystal that really has none."], "caution": "Some of these results are doubtful; see the notes after them.", "values": {"sites": {"Sc": {"Vzz_1e21_V_per_m2": -3.28, "asymmetry": 0.29, "isotope": "45Sc", "quadrupole_coupling_size_MHz": 17.5, "highest_NQR_line_MHz": 3.71}, "V": {"Vzz_1e21_V_per_m2": -6.9, "asymmetry": 0.45, "isotope": "51V", "quadrupole_coupling_size_MHz": 8.68, "highest_NQR_line_MHz": 1.82}, "O1": {"Vzz_1e21_V_per_m2": 3.29, "asymmetry": 0.51, "isotope": "17O", "quadrupole_coupling_size_MHz": 2.04, "highest_NQR_line_MHz": 0.585}, "O2": {"Vzz_1e21_V_per_m2": -3.97, "asymmetry": 0.99, "isotope": "17O", "quadrupole_coupling_size_MHz": 2.46, "highest_NQR_line_MHz": 0.652}, "Cl1": {"Vzz_1e21_V_per_m2": -5.73, "asymmetry": 0.62, "Vzz_axis": "along b", "isotope": "35Cl", "quadrupole_coupling_size_MHz": 11.3, "highest_NQR_line_MHz": 6.0}, "Cl2": {"Vzz_1e21_V_per_m2": -2.96, "asymmetry": 0.04, "Vzz_axis": "along b", "isotope": "35Cl", "quadrupole_coupling_size_MHz": 5.85, "highest_NQR_line_MHz": 2.92}}}, "structure": {"cell": {"a": 3.403, "b": 3.846, "c": 7.982}, "sites": [["Sc", "1a", 0, 0, 0], ["V", "1d", 0.5, 0.5, 0.2327], ["O", "1b", 0, 0.5, 0.0791], ["O", "1c", 0.5, 0, 0.162], ["Cl", "1b", 0, 0.5, 0.4426], ["Cl", "1c", 0.5, 0, 0.7718]], "relaxed_in": "r²SCAN+U+rVV10 (U = 1 eV on V)", "starting_structure": "a calculated one from the Open Quantum Materials Database"}, "ground_state": {"method": "r²SCAN+U+rVV10", "program": "dft", "energy_above_hull_meV_per_atom": 28, "magnetic_order": "antiferromagnetic"}, "notes_on_the_results": {"notes": ["By Löwdin's projections, Cl1's p orbital along the axis of Vzz holds 1.90 electrons, and the two across it 1.78 each on average; Cl2's p orbital along the axis of Vzz holds 1.88 electrons, and the two across it 1.80 each on average. These counts move charge from anions to cations, so they compare only between sites with like neighbours, and to about 0.03 electron. In our tests an imbalance of under 0.2 electron followed the gradient poorly.", "Where the asymmetry is near 1, Vzz's sign and axis say little.", "The remaining notes are on the crystal's structure and ground state.", "The electrons with a U may settle in several states, and this is the lowest that a search found in this cell."]}, "run_times": {"this_property": ["r²SCAN+U+rVV10 single point with electric field gradients (12 atoms, 240 k-points, spin-polarised): 30 s on 16 vCPUs (Intel Xeon).", "r²SCAN+U+rVV10 single point (12 atoms, 240 k-points, spin-polarised): 34 s on 16 vCPUs (Intel Xeon).", "Together these used 17 vCPU-minutes."]}}